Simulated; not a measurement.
{"formula": "NiCu5", "space_group": "Cm", "property": "optical response and colour of a metal", "method": {"name": "r²SCAN", "program": "dft", "known_error": "In our tests on 21 metals, its reflectance near 633 nm missed the measured one by 4 percentage points in the median, but by 19 to 28 in copper, TiN and AuAl₂, and in an earlier test by 38 in VN."}, "notes": ["The spectrum is that of independent particles, without local fields or spin–orbit coupling. The free electrons' damping isn't calculated, but taken as 0.1 eV. The transitions between bands are smeared by 0.1 eV, and their lifetimes, which would smooth peaks and dips, are left out.", "A reflectance is a flat surface's at normal incidence, and the colour is that of its mirror reflection in daylight. They and ε are means over polarisations. The film is free-standing and has that mean ε, and the sunlight is AM1.5G. The sphere is far smaller than the wavelength, and a value for a range is a mean over photon energy.", "r²SCAN puts the filled d bands of Cu too high, so any transitions from them begin too low, in a true metal by some tenths of an eV.", "The lowest plasmon is taken as the first energy at which ε₁ rises through zero with an ε₂ under 2, or under 5 if that zero is sharp."], "caution": "The crystal's structure or ground state is in some doubt; see the notes after the results.", "structure": {"cell": {"a": 9.334, "b": 2.513, "c": 5.981, "beta": 105.84}, "sites": [["Ni", "2a", 0, 0, 0], ["Cu", "2a", 0.055, 0, 0.6115], ["Cu", "2a", 0.3344, 0, 0.6689], ["Cu", "2a", 0.3892, 0, 0.2741], ["Cu", "2a", 0.6657, 0, 0.331], ["Cu", "2a", 0.7206, 0, 0.9439]], "relaxed_in": "r²SCAN", "starting_structure": "a calculated one from the Alexandria database"}, "values": {"unscreened_plasma_energy_of_free_electrons_eV": 6.58, "least_unscreened_plasma_energy_over_polarisations_eV": 6.51, "polarisation_of_plasmon_and_onset": "none, as they are those of the mean ε", "lowest_plasmon_eV": null, "interband_onset_eV": null, "reflectance_percent": {"450 nm": 60, "550 nm": 65, "633 nm": 69, "650 nm": 69}, "permittivity_at_633_nm": {"ε1": -13, "ε2": 16}, "interband_ε2": {"0.5 eV": 42, "0.75 eV": 36, "1 eV": 33, "1.25 eV": 27, "1.5 eV": 22, "2 eV": 15, "3 eV": 9.2, "5 eV": 5.8}, "plasmonic_quality_−ε1/ε2_at_633_nm": 0.78, "colour_CIELAB": {"L*": 85, "a*": 1, "b*": 5, "C*": 5}, "sunlight_absorbed_by_an_opaque_piece_percent": 28, "daylight_through_a_10_nm_film_percent": 28, "width_of_hyperbolic_range_eV": 0.0, "absorption_of_a_small_sphere_in_water_um2_per_um3": {"400 to 700 nm": 19, "700 to 1350 nm": 3.8}, "mean_interband_ε2_from_800_to_2500_nm": 31}, "ground_state": {"method": "r²SCAN", "program": "dft", "energy_above_hull_meV_per_atom": 28, "magnetic_order": "none"}, "notes_on_the_results": {"notes": ["The free electrons' plasma energy is 6.58 eV (6.7 along b, 6.6 along a and 6.5 perpendicular to the ab plane). The mean ε₁ first rises through zero at 4.81 eV, but with an ε₂ of 4.4 that is too damped to count as a plasmon. With such a loss a zero counts only if its width is under a fifth of its energy, and this one's width is 1.23 eV. The mean ε has no plasmon up to 24 eV.", "Up to 8 eV, the mean ε₂ of the transitions between bands has a local peak of 7.6 at 5.2 eV. It is already over 1 at 0.3 eV, the lowest energy that is looked at, so no onset is given.", "Between 0.5 and 5 eV, a small sphere of it in water absorbs with its most prominent peak at 4.42 eV, where its cross-section for each volume is 88 μm² per μm³ and ε is −2.2 + 4.9i for the polarisation that absorbs most. The sphere's plasmon needs ε₁ near −3.5 and a small ε₂.", "From 4.64 eV to 4.90 eV, ε₁ is negative for one polarisation and positive for another, and that is the widest of several such stretches. But to count as hyperbolic it has to be larger in size than ε₂ in both, and no such range is 0.05 eV wide. Within that stretch it comes nearest at 4.78 eV, where ε is −0.74 + 4.6i along b and 0.73 + 4.4i at 27° from a.", "The remaining notes are on the crystal's structure and ground state.", "Another structure of this formula, one from Alexandria in space group Cmmm, lies 14 meV per atom below the crystal."]}, "run_times": {"this_property": ["r²SCAN single point with independent-particle optics (6 atoms, 972 k-points, 87 bands, k·p interpolation between the k-points): 5.2 min on 4 vCPUs (Intel Xeon)."]}}